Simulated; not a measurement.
{"material": "amorphous Ge₃₃Se₅₁Te₁₆", "nominal_atomic_percent": {"Ge": 33.0, "Se": 51.0, "Te": 16.0}, "how_its_cells_were_made": "A learned potential (a NEP) cooled 6 melts of about 100 atoms (starting temperature 1200 K) at 0.7 K/ps, under 0.3 GPa, and another, PET-MAD, annealed them. VASP, in r²SCAN+rVV10 without spin, then relaxed each glass's atoms and volume at 0 K. The melts were cooled under a load, which was chosen to bring six trial glasses near their measured densities. So fast a quench leaves more disorder than a real glass has, and the composition may really crystallise or unmix.", "cells": 6, "density": {"method": "The volume that VASP's r²SCAN+rVV10 gave after the learned potential's quench.", "known_error": "It was about 4% under the measured density in 32 chalcogenide glasses and films.", "g_per_cm3": 4.53}, "thermal_conductivity": {"method": "Calculated by the harmonic theory of Allen and Feldman, in r²SCAN+rVV10 without spin, by our plane-wave PAW DFT code. That relaxed each cell's atoms again at its volume, to 0.003 eV/Å, and found its force constants by perturbation theory, at 300 eV and Γ. They were interpolated to 4×4×4 wavevectors, with the long-ranged forces of the Born charges. Those forces are left out in cell 2, and the levels there are smeared by 0.05 eV. A mode's diffusivity sums its couplings to the others by the heat flux, and we gave that sum's delta function a Gaussian's standard deviation of 0.37 to 0.38 meV, which is four spacings of the lower half of the modes. The modes have Bose–Einstein statistics, and the structure is frozen at every temperature. Anharmonicity, the long free paths of sound waves, any electrons' heat and a film's interfaces are left out.", "known_error": "It usually reads low, and it failed its check on changes. For about 35 chalcogenide glasses and films at room temperature, it gave a median of about 0.75 of the measured value, and 0.6 to 1.15 for eight in ten. Most bulk selenides read about 0.7, as did Ge₂Sb₂Te₅, the best-measured film, while one laboratory's films and two Te-rich glasses mostly read high. It followed the changes among bulk Ge–Ga–Se glasses, but among like tellurides it did worse than assuming none. Other temperatures are unchecked, and many such glasses soften or crystallise below 600 K.", "numerical_tests": "In tests on about ten chalcogenide cells, another k-point moved the value at 300 K by up to 4%, and the recommended 500 eV by about 1% at most. Leaving out the Born charges' forces lowered it by 2 to 6%. VASP's force constants, with our own sum, gave 7% more in one cell. Twice the atoms moved GeSe₂'s by −1 ± 3%.", "at_300_k_w_per_m_k": 0.146, "its_standard_error_over_the_cells": 0.005, "by_cell_at_300_k_w_per_m_k": {"1": 0.147, "2": 0.132, "3": 0.165, "4": 0.147, "5": 0.15, "6": 0.137}, "thermal_diffusivity_at_300_k_mm2_per_s": 0.116, "by_temperature_w_per_m_k": {"100 K": 0.131, "150 K": 0.139, "200 K": 0.143, "250 K": 0.145, "300 K": 0.146, "400 K": 0.148, "500 K": 0.148, "600 K": 0.148}, "notes_on_the_results": {"cautions": ["Cell 2: Its response to a field was very uneven, or off by over 10% by the program's estimate, so it was run again without the field."]}}, "minimum_thermal_conductivity": {"method": "Cahill and Pohl's formula, for comparison, with the speeds of sound from Voigt's averages of VASP's r²SCAN+rVV10 elastic constants. For those a learned potential proposed how the ions follow a strain.", "known_error": "It reads high. For about 35 chalcogenides, the value at 300 K was a median 1.3 times the measured one, and 1.1 to 2.1 for eight in ten. Such cells' Young's moduli average about 14% under the measured ones, so the speeds are probably a little low.", "longitudinal_and_transverse_speeds_km_per_s": [2.28, 1.25], "at_300_k_w_per_m_k": 0.27, "at_high_temperature_w_per_m_k": 0.27}, "thermodynamics": {"method": "Our harmonic sums over the same r²SCAN+rVV10 modes of our DFT code, at constant volume.", "known_error": "They weren't checked against measurements. They leave out anharmonicity, expansion, the glass transition and the configurational entropy.", "heat_capacity_j_per_g_k": {"100 K": 0.204, "150 K": 0.243, "200 K": 0.263, "250 K": 0.273, "300 K": 0.279, "400 K": 0.286, "500 K": 0.289, "600 K": 0.291}, "vibrational_entropy_at_300_k_j_per_k_and_mole_of_atoms": 41.2, "zero_point_energy_mev_per_atom": 26.8}, "vibrations": {"method": "Our sums over the same harmonic r²SCAN+rVV10 modes and Allen–Feldman diffusivities of our DFT code, with the cells pooled. A participation ratio is 1 where all atoms share a mode's energy equally.", "known_error": "They weren't checked against measurements. In four cells of various glasses, VASP's wavenumbers agreed within about 5 cm⁻¹ (root mean square). So small a cell describes the lowest band poorly, and overstates a localised mode's participation ratio.", "columns": ["per cent of the modes", "their mean diffusivity in mm²/s", "per cent of the conductivity at 300 K", "their mean participation ratio at Γ", "per cent of the infrared intensity at Γ, by the Born charges of cells 1, 3, 4, 5 and 6"], "by_wavenumber_per_cm": {"0 to 20": [2.4, 0.499, 10.9, 0.35, 0.1], "20 to 40": [8.2, 0.293, 21.8, 0.4, 0.5], "40 to 60": [10.8, 0.207, 20.4, 0.43, 1.3], "60 to 80": [12.1, 0.165, 18.0, 0.46, 2.4], "80 to 100": [11.0, 0.117, 11.5, 0.44, 3.5], "100 to 120": [7.1, 0.086, 5.5, 0.37, 3.1], "120 to 140": [4.4, 0.055, 2.1, 0.25, 2.7], "140 to 160": [3.0, 0.02, 0.5, 0.15, 2.4], "160 to 180": [4.3, 0.019, 0.7, 0.14, 4.6], "180 to 200": [4.6, 0.017, 0.7, 0.12, 5.1], "200 to 220": [4.9, 0.017, 0.7, 0.12, 7.4], "220 to 240": [5.4, 0.02, 0.9, 0.12, 13.7], "240 to 260": [6.1, 0.044, 2.2, 0.17, 23.7], "260 to 280": [5.6, 0.04, 1.8, 0.18, 14.2], "280 to 300": [5.6, 0.034, 1.5, 0.16, 8.6], "300 to 320": [4.1, 0.023, 0.7, 0.12, 6.3], "320 to 340": [0.3, 0.012, 0.0, 0.08, 0.4]}}, "dielectric_response": {"method": "Perturbation theory in r²SCAN+rVV10 by our DFT code, on one shifted k-point, with the ions' part from the harmonic modes at Γ. One soft mode can dominate that part in a cell, so these are medians over cells 1, 3, 4, 5 and 6.", "known_error": "These weren't checked against measurements, and defect levels in a quenched cell's gap can inflate them. In 99 chalcogenide cells the electronic constant was a median 6% above that of a method in VASP, and the static one 9%. In cells 1, 3, 4, 5 and 6, the program warned that the k-points may be too few for this response.", "electronic_dielectric_constant": 8.32, "static_dielectric_constant": 12.3, "mean_born_charges_e": {"Ge": 2.38, "Se": -1.35, "Te": -0.48}}, "run_times": ["r²SCAN+rVV10 relaxation, perturbation theory with a field and Allen–Feldman sums in our DFT code, 6 runs (100 atoms): 1,040 to 1,139 s each on 16 vCPUs (AMD EPYC).", "r²SCAN+rVV10 relaxation, perturbation theory and Allen–Feldman sums in our DFT code (100 atoms): 974 s on 16 vCPUs (AMD EPYC)."]}